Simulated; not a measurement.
{"formula": "Ag3MnSc3S8", "space_group": "R-3m", "property": "surface energy and band edges", "of": {"face": "(1 1 -2 6)", "terminations": ["half a plane of S, with 0.5 Mn (out of AgMnSc) at 0.09 Å, half a plane of S at 0.18 Å and 2 S at 1.14 Å beneath it as cut", "S, with half a plane of S at 0.17 Å, AgMn0.5Sc (out of AgMnSc) at 0.27 Å, half a plane of S at 0.36 Å and S at 0.53 Å beneath it as cut"]}, "method": {"name": "r²SCAN on a slab", "program": "dft"}, "notes": ["The cut isn't flat, but goes round some atoms.", "The cut breaks 7.2 Ag–S (2.76 to 2.78 Å), 7.2 Sc–S (2.56 to 2.60 Å) and 2.4 Mn–S (2.40 Å) bonds per nm², for the two new faces together.", "The slab's two sides differ, so its energy and stress are their means, and any pair of numbers is in the order of the terminations.", "The slab is bare and stoichiometric. A learned potential (PET-OMat) chose its cut.", "The remaining notes are on the crystal's structure and ground state.", "r²SCAN can choose the wrong magnetic order, or give one to a crystal that really has none."], "caution": "Some of these results are doubtful; see the notes after them.", "structure": {"cell": {"a": 7.359, "c": 19.335}, "sites": [["Ag", "9d", 0.5, 0, 0.5], ["Mn", "3a", 0, 0, 0], ["Sc", "9e", 0.5, 0, 0], ["S", "6c", 0, 0, 0.2596], ["S", "18h", 0.1547, 0.8453, 0.071]], "relaxed_in": "r²SCAN", "starting_structure": "a calculated one from the Alexandria database", "slab": {"atoms": 240, "thickness_A": 19.4, "surface_cell": {"a": 12.75, "b": 20.02, "gamma": 102.3}}}, "values": {"mean_surface_energy_J_per_m2": null, "ionisation_energy_eV": null, "electron_affinity_eV": null}, "ground_state": {"method": "r²SCAN", "program": "dft", "energy_above_hull_meV_per_atom": 54, "magnetic_order": "antiferromagnetic"}, "notes_on_the_results": {"notes": ["As cut, the slab has an electric field inside, from a polar cut or from charge that passes between its sides, and it wasn't relaxed. Another termination of this face needn't have one. Such a field tilts a slab's levels, and makes its energy depend on its thickness. So its figures are unreliable, and none is given as a value.", "The remaining notes are on the crystal's structure and ground state.", "Without a U, the gap in r²SCAN of a compound with moments on an open d shell can be several times too narrow."], "on_the_method": {"known_error": "None applies, since it gives no value."}}, "run_times": {"this_property": ["The learned potential PET-OMat, first guess at the structure, which DFT may not use (30 atoms): 9 s on 4 vCPUs (AMD EPYC).", "The learned potential PET-OMat, screening and relaxations of candidate slabs, 5 runs: from 11 s (at most 96 atoms) to 10 min (at most 96 atoms, 7 faces) on 16 vCPUs (AMD EPYC), summing to 29 min.", "r²SCAN single point, 6 runs (spin-polarised, cell with vacuum): from 7.3 min (150 atoms, 15 k-points) to 52 min (240 atoms, 15 k-points) on 32 vCPUs, summing to 3.1 h.", "r²SCAN single point, 17 runs (spin-polarised): from 53 s (30 atoms, 56 k-points) to 15 min (90 atoms, 32 k-points, cell with vacuum) on 16 vCPUs, summing to 74 min.", "r²SCAN relaxation in a fixed cell, 3 runs (spin-polarised, cell with vacuum): from 8.1 min (150 atoms, 6 k-points, 5 steps) to 38 min (240 atoms, 6 k-points, 8 steps) on 32 vCPUs (Intel Xeon), summing to 57 min.", "r²SCAN relaxation in a fixed cell, 7 runs (spin-polarised, cell with vacuum): from 63 s (60 atoms, 6 k-points, 5 steps) to 9.1 min (90 atoms, 6 k-points, 9 steps) on 16 vCPUs, summing to 31 min.", "r²SCAN single point with band energies (240 atoms, 15 k-points, bands at 10 k-points, spin-polarised, cell with vacuum): 58 min on 32 vCPUs (Intel Xeon).", "r²SCAN single point with band energies, 4 runs (spin-polarised): from 18 s (30 atoms, 32 k-points, bands at 1 k-point) to 20 min (120 atoms, 12 k-points, bands at 17 k-points, cell with vacuum) on 16 vCPUs, summing to 40 min.", "r²SCAN single point with band energies (30 atoms, 16 k-points, bands at 1 k-point, spin-polarised): 40 s on 4 vCPUs (Intel Xeon).", "HSE06 single point with band energies, 2 runs (30 atoms, 16 k-points, bands at 2 k-points, spin-polarised): 45 s to 1.8 min each on 32 vCPUs.", "PBEsol+U single point, 6 runs (30 atoms, 4 k-points, spin-polarised): 12 to 20 s each on 4 vCPUs (AMD EPYC), summing to 1.7 min.", "PBEsol+U search for the lowest filling of the orbitals (30 atoms, 4 k-points, spin-polarised, light settings): 28 s on 4 vCPUs (AMD EPYC).", "HSE06 single point, 3 runs (60 atoms, 6 k-points, spin-polarised, cell with vacuum): 21 to 28 min each on 16 vCPUs (Intel Xeon), summing to 73 min.", "Together these used 228 vCPU-hours.", "These runs were for 5 cuts of its faces together."]}}